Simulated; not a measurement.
{"formula": "Na2BaMg(PO4)2", "space_group": "P-3", "property": "elastic stiffness", "method": {"name": "r²SCAN, from the stresses under strains of about 1% with the atoms relaxed, at 0 K", "program": "dft", "known_error": "In our tests of r²SCAN on semiconductors and insulators without moments, the bulk modulus was typically 6% from the measured one (167 crystals), and the shear modulus 4%, mostly too high (57)."}, "notes": ["The constants are the independent ones, in Voigt's notation, with x along a and y in the plane of a and b.", "The first three moduli are a polycrystal's, as Hill's means of Reuss's and Voigt's bounds, and they give the sound speeds and the Debye temperature. The hydrostatic bulk modulus is a single crystal's, in the limit of zero pressure. The minimum conductivity is Cahill's estimate of what vibrations alone would carry in the same solid fully disordered, at high temperature, and isn't the crystal's.", "An elastically stable crystal can still have unstable vibrations.", "The remaining notes are on the crystal's structure and ground state.", "The gap in r²SCAN is typically 20 to 30% too narrow, by our tests."], "values": {"bulk_modulus_GPa": 88.0, "shear_modulus_GPa": 51.7, "young_modulus_GPa": 130, "poisson_ratio": 0.25, "elastically_stable": true, "elastic_constants_GPa": {"C11": 173, "C12": 69.0, "C13": 46.2, "C33": 135, "C44": 50.8, "C14": -3.1, "C15": -2.2}, "density_g_per_cm3": 3.9, "hydrostatic_bulk_modulus_GPa": 86.8, "bulk_modulus_bounds_GPa": [86.8, 89.3], "shear_modulus_bounds_GPa": [51.5, 52.0], "universal_anisotropy_index": 0.08, "bulk_over_shear_modulus": 1.7, "young_moduli_along_x_y_z_GPa": [139, 139, 117], "linear_compressibilities_along_x_y_z_per_TPa": [3.13, 3.13, 5.27], "longitudinal_sound_speed_km_per_s": 6.35, "transverse_sound_speed_km_per_s": 3.64, "mean_sound_speed_km_per_s": 4.05, "debye_temperature_K": 525, "minimum_lattice_thermal_conductivity_W_per_m_K": 1.4}, "structure": {"cell": {"a": 5.299, "c": 6.966}, "sites": [["Na", "2d", "1/3", "2/3", 0.3203], ["Ba", "1a", 0, 0, 0], ["Mg", "1b", 0, 0, 0.5], ["P", "2d", "1/3", "2/3", 0.7563], ["O", "2d", "1/3", "2/3", 0.9754], ["O", "6g", 0.1282, 0.3565, 0.678]], "relaxed_in": "r²SCAN", "starting_structure": "a measured one from the Crystallography Open Database"}, "ground_state": {"method": "r²SCAN", "program": "dft", "energy_above_hull_meV_per_atom": 0, "magnetic_order": "none"}, "run_times": {"this_property": ["r²SCAN relaxation in a fixed cell for the elastic constants, 5 runs (14 atoms, 150 k-points): from 8 s (2 steps) to 24 s (5 steps) on 16 vCPUs (AMD EPYC), summing to 85 s."]}}